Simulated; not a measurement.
{"series": "H2* + Cl* → HCl* + H* on TaSi₂(10-12)", "what_changes": "the layer that covers the face", "about": "These values are gathered from the members' own records, and the series may have further members that aren't given here. A pair of members is compared in the methods that have both. The methods disagree on it if two put it in opposite orders, each by more than any stated margin, and it's otherwise too close to tell if one is within that margin. Signs are counted likewise. A percentage is null where the mean size is within the margin. Agreement between methods doesn't show that they're right.", "quantities": [{"quantity": "the top above the reactants, in eV", "methods_and_checks": ["Plane-wave PAW DFT. rev-vdW-DF2 made the structures and vibrations, from starts that learned potentials proposed, and r²SCAN+rVV10, optB88-vdW and RPBE are single points on those structures. optB88-vdW is close kin to rev-vdW-DF2, so their agreement shows little. RPBE has no dispersion, so it binds large fragments too weakly, to the slab and to each other. A star marks what is adsorbed. Energies are electronic, with no zero-point energy unless they say so. PET-MAD ran with D3 dispersion. A covered cell keeps its whole layer, and no barrier to getting through that is counted. Against 15 barriers of small molecules on Ru, Rh, Ir and NiAl, derived from measurements (three are those of functionals that match molecular beams, one of them RPBE), the mean absolute error was 0.41 eV (46% of the mean size) in rev-vdW-DF2, 0.50 (55%) in r²SCAN+rVV10, 0.35 (39%) in optB88-vdW and 0.16 (18%) in RPBE. On average rev-vdW-DF2 put the 7 from the gas 0.56 eV (77%) too low, the 5 splittings on the surface 0.29 eV (31%) too low and the 3 recombinations 0.28 eV (22%) too high. In rev-vdW-DF2, 29 differences between them of over 0.2 eV (0.87 on average) were 58% off, and 86% had the right sign. So rev-vdW-DF2 missed our pass mark (0.2 eV and 25%, with differences under 50% off and 85% right in sign). RPBE met it. Trends between faces are barely tested. No measured case had a halogen, a precursor or a large ligand, or was on Mo or a silicide. That check is of clean faces. Among spectators only two values were checked, water's binding among O on Ru and CO's barrier to burning among O on Rh (with 0.44 of a layer, against the measured 0.5), and the mean absolute error was 0.18 eV (20% of the mean size) in rev-vdW-DF2, 0.33 (37%) in r²SCAN+rVV10, 0.18 (21%) in optB88-vdW and 0.27 (30%) in RPBE. These are too few for a pass."], "members": [{"member": "none", "rev-vdW-DF2": 1.09, "r²SCAN+rVV10": 1.1, "optB88-vdW": 1.15, "RPBE": 1.1}, {"member": "Cl*, 14 in the cell, or 9.2 a nm²", "note": "Its own record lists doubts. ", "rev-vdW-DF2": 1.29, "r²SCAN+rVV10": 1.18, "optB88-vdW": 1.38, "RPBE": 1.44}], "agreement": {"margin": 0.05, "all methods but RPBE": {"on_each_member's_sign": {"agree": 2, "disagree": 0}, "on_each_pair's_order": {"agree": 1, "disagree": 0}}, "all methods": {"on_each_member's_sign": {"agree": 2, "disagree": 0}, "on_each_pair's_order": {"agree": 1, "disagree": 0}}, "r²SCAN+rVV10 against rev-vdW-DF2": {"on_each_member's_sign": {"agree": 2, "disagree": 0}, "on_each_pair's_order": {"agree": 1, "disagree": 0}, "mean_difference": -0.05, "mean_absolute_difference_as_percent_of_the_mean_size": 5.0, "mean_absolute_difference_in_changes_between_members_as_percent_of_their_mean_size": 60.0}, "optB88-vdW against rev-vdW-DF2": {"on_each_member's_sign": {"agree": 2, "disagree": 0}, "on_each_pair's_order": {"agree": 1, "disagree": 0}, "mean_difference": 0.075, "mean_absolute_difference_as_percent_of_the_mean_size": 6.3, "mean_absolute_difference_in_changes_between_members_as_percent_of_their_mean_size": 15.0}, "RPBE against rev-vdW-DF2": {"on_each_member's_sign": {"agree": 2, "disagree": 0}, "on_each_pair's_order": {"agree": 1, "disagree": 0}, "mean_difference": 0.08, "mean_absolute_difference_as_percent_of_the_mean_size": 6.7, "mean_absolute_difference_in_changes_between_members_as_percent_of_their_mean_size": 70.0}}}]}